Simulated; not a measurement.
{"formula": "K2HfH6", "space_group": "P-62m", "property": "doping limits", "method": {"name": "r²SCAN supercells of the charged native defects, at one k-point, corrected for their size, and set against HSE06's band edges", "program": "VASP 6.6.1, with our DFT code for the band edges and the permittivity, and pydefect 0.10.1 for the correction", "known_error": "Where two crystals' limits differed by 0.75 eV or more, the one with the lower value had reached the higher measured carrier density in 26 of 26 p-type pairs, mostly against three oxides, and 36 of 47 n-type ones, and in wide gaps the limits can be too hopeful by 0.7 eV or more."}, "notes": ["The limits are from vacancies of K, Hf and H; interstitial K, Hf and H; the antisites K on H, Hf on H, Hf on K, H on Hf and K on Hf. Net charges are in brackets, with any spin. With its electrons paired, each is taken at its usual charges, or, if it has none, at growing charges of both signs, up to one that is too great for it, and beyond 4 only as far as its ions' full charges lead. Unpaired electrons are tried where one of those states has a level for them. A listed state needn't be the defect's stable one anywhere in the gap, and at a high charge may include carriers that the host traps beside it. The supercell has 81 atoms, and its images lie 9.8 Å apart. There, at one mean-value k-point, away from Γ, VASP relaxed 57 defect structures with PBEsol, and then, with r²SCAN, each defect's best at each charge that it held. A relaxation stops, often at its first step in the second functional, once it is predicted to gain under 4 meV more in the first or 8 meV in the second, and that gain is counted. One that runs out of steps may have up to 50 meV left. The size correction (after Kumagai and Oba) uses a static permittivity of 5.9 to 8.9 by axis.", "A limit is the Fermi level at which the first of these native defects costs nothing, and says nothing of whether a dopant dissolves or is shallow.", "The remaining notes are on the crystal's structure and ground state.", "The gap in r²SCAN is typically 20 to 30% too narrow, by our tests."], "structure": {"cell": {"a": 6.318, "c": 3.257}, "sites": [["K", "2c", "1/3", "2/3", 0], ["Hf", "1b", 0, 0, 0.5], ["H", "3f", 0.1972, 0, 0], ["H", "3g", 0.6916, 0, 0.5]], "relaxed_in": "r²SCAN", "starting_structure": "a guess, made by putting other elements into another crystal's structure, and relaxing or resizing it with learned potentials"}, "values": {"host_band_gap_eV": 4.88, "p_type_limit_above_valence_band_eV": 2.09, "n_type_limit_below_conduction_band_eV": 0.48, "growth_for_these_limits": "the one that needs the least gas"}, "ground_state": {"method": "r²SCAN", "program": "our DFT code", "energy_above_hull_meV_per_atom": 0, "magnetic_order": "none"}, "notes_on_the_results": {"notes": ["Aligned by the mean electrostatic potential, HSE06's valence-band top lies 0.40 eV below r²SCAN's, and its conduction-band bottom 0.26 eV above r²SCAN's, whose gap is 4.23 eV with the supercell's settings. These values leave out spin–orbit coupling, which narrows the ground state's gap by 0.10 eV. HSE06 can make a gap this wide too narrow, and both limits too hopeful. In our tests the limits were up to 0.7 eV too hopeful in main-group oxides and nitrides, and the gaps fell shortest in salts, while those of titanates and a tantalate were about right. The chemical potentials are bounded by the crystal's competing phases, calculated in our DFT code with r²SCAN at 0 K, and by H₂ at 1000 K and 1 bar, with free energies from CODATA and the NIST-JANAF tables. Any lower form of its own formula is ignored.", "p-type limit: 2.09 eV, counted from the valence-band top into the gap. With the Fermi level there, the H vacancy (+) costs nothing. This is with chemical potentials, counted from the elements at 0 K, of −0.02 eV for K, −0.47 eV for Hf and −0.57 eV for H, in equilibrium with solid KH from the Materials Project and solid HfH₂ from the Materials Project. By these energies the crystal can't form from H₂ at 1000 K and 1 bar (−0.71 eV for H), so the growth that needs the least of that gas is taken, whether or not it is the best. For p-type doping it is usually the worst.", "In that growth, with the Fermi level at the valence-band top, the formation energies, in the order in which the donors would pin it, are −2.09 eV for the H vacancy (+), −5.45 eV for Hf on K (3+), −2.80 eV for Hf on K (2+, spin 1/2), −2.75 eV for K on H (2+), −0.98 eV for interstitial H (+), −2.28 eV for interstitial Hf (4+), −1.24 eV for interstitial Hf (3+, spin 1/2), −1.53 eV for Hf on H (4+, spin 1/2), −0.33 eV for K on H (+, spin 1/2), −0.61 eV for interstitial K (2+, spin 1/2), −1.52 eV for Hf on H (5+), −0.10 eV for interstitial K (+), 0.03 eV for Hf on H (3+, spin 1), 0.44 eV for Hf on H (2+, spin 1/2) and 2.98 eV for Hf on H (+). For interstitial Hf (5+), K on H (4+), a lower form of Hf on H (5+) and Hf on H (6+) there is only a rough estimate from PBEsol, by which each would pin the Fermi level later. Around the H vacancy (+), its nearest Hf (at first 1.95 Å away) moves about 0.25 Å outwards, and its 4 nearest H (at first 2.36 Å away) move about 0.15 Å inwards.", "n-type limit: 0.48 eV, counted from the conduction-band bottom into the gap. With the Fermi level there, the K vacancy (−) costs nothing. This is in the same growth.", "In that growth, with the Fermi level at the conduction-band bottom, the formation energies, in the order in which the acceptors would pin it, are −0.48 eV for the K vacancy (−), −0.15 eV for interstitial H (−), 0.30 eV for the H vacancy (−), 1.50 eV for K on Hf (3−), 3.31 eV for the Hf vacancy (4−), 2.77 eV for H on Hf (3−), 3.84 eV for the Hf vacancy (3−, spin 1/2), 3.23 eV for K on Hf (2−, spin 1/2), 6.55 eV for Hf on H (3−), 4.71 eV for H on Hf (2−, spin 1/2), 5.28 eV for Hf on H (2−, spin 1/2) and 5.37 eV for Hf on H (−, spin 1). Where a defect costs more at a greater charge, by these energies it never takes that charge with the Fermi level in the gap. Around the K vacancy (−), its 9 nearest H (at first 2.64 to 2.73 Å away) move about 0.1 Å outwards.", "K on H (2−) and K on H (−) are left out, since each doesn't hold that charge here, and gives electrons to the conduction band or to distant atoms. Whether a defect holds a charge was tested only in PBEsol or r²SCAN, so a state that is left out might be held with the Fermi level between r²SCAN's band edge and HSE06's. A hole or an electron in a wide orbital that is made of a band's own states is taken to move with that band's edge from r²SCAN to HSE06. The formation energies above include that change, which is 0.51 eV for Hf on H (3−)."]}, "run_times": {"this_property": ["Our DFT code, r²SCAN single point (9 atoms, 112 k-points): 7 s on 4 vCPUs (Intel Xeon).", "Our DFT code, HSE06 single point with band energies (9 atoms, 54 k-points, bands at 4 k-points): 17 s on 16 vCPUs (Intel Xeon).", "Our DFT code, r²SCAN single point with band energies (9 atoms, 225 k-points, bands at 4 k-points): 13 s on 4 vCPUs (Intel Xeon).", "Our DFT code, r²SCAN DFPT Γ-point phonons, permittivity and Born charges with their ground state (9 atoms, 112 k-points, further k-points of its own for the field's response): 12 s on 16 vCPUs (Intel Xeon).", "pydefect, finite-size charge corrections, 86 runs: 2 to 3 s each on 4 vCPUs, summing to 3.3 min.", "Its runs, timed or not, include those on the perfect crystal, and any on an element, but not those behind its hull of competing phases."]}}